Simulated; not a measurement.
{"formula": "RhCu4Zn5", "space_group": "P4/mmm", "property": "plasma frequency and Fermi velocity", "method": {"name": "r²SCAN", "program": "The DFT code and BoltzTraP2 26.3.1", "known_error": "In our tests on 28 metals, its plasma frequencies missed the measured ones by 13% in the median and were mostly too high, most of all in the magnets Fe and FeSn, at 1.7 and 2.6 times the measured."}, "notes": ["BoltzTraP2 interpolated the bands from 1056 irreducible k-points. The sums over the Fermi surface are at 300 K, without spin–orbit coupling. The plasma frequency is Drude's, unscreened. All electrons are taken to have one mean free path λ, which isn't calculated. Correlations that make electrons heavier are left out."], "structure": {"cell": {"a": 2.979, "c": 14.23}, "sites": [["Rh", "1a", 0, 0, 0], ["Cu", "2g", 0, 0, 0.2033], ["Cu", "2g", 0, 0, 0.4006], ["Zn", "1d", 0.5, 0.5, 0.5], ["Zn", "2h", 0.5, 0.5, 0.1035], ["Zn", "2h", 0.5, 0.5, 0.3029]], "relaxed_in": "r²SCAN", "starting_structure": "a calculated one from the Alexandria database"}, "values": {"plasma_frequency_eV": 6.93, "rms_fermi_velocity_1e5_m_per_s": 9.55, "resistivity_times_mean_free_path_1e-16_ohm_m2": 10.4, "lowest_plasma_frequency_eV": 5.47, "highest_plasma_frequency_eV": 7.56, "resistivity_times_mean_free_path_along_best_axis_1e-16_ohm_m2": 8.84, "resistivity_times_mean_free_path_along_worst_axis_1e-16_ohm_m2": 15.7}, "ground_state": {"method": "r²SCAN", "program": "dft", "energy_above_hull_meV_per_atom": 25, "magnetic_order": "none"}, "notes_on_the_results": {"notes": ["The plasma frequency is 7.56 eV in the ab plane and 5.47 along c, with a root mean square of 6.93. On their own k-mesh, these sums have 0.25 states per eV and atom at the Fermi level.", "The resistivity times λ is 8.84 × 10⁻¹⁶ Ω m² in the ab plane and 15.7 along c, with a harmonic mean of 10.4."]}, "run_times": {"this_property": ["r²SCAN single point with band energies (10 atoms, 507 k-points, bands at 77 k-points): 19 s on 4 vCPUs (AMD EPYC).", "r²SCAN single point with band energies, 6 runs (10 atoms, 507 k-points): from 10 s (bands at 180 k-points) to 18 s (bands at 1,056 k-points) on 16 vCPUs (AMD EPYC), summing to 89 s.", "BoltzTraP2, band interpolation and Boltzmann transport, 4 runs (10 atoms, 8 bands): from 13 s (180 irreducible k-points) to 23 s (1,056 irreducible k-points) on 4 vCPUs (AMD EPYC), summing to 64 s.", "Together these used 29 vCPU-minutes."]}}